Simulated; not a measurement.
{"fragment": "SiIN(C(CH3)(NCH3))(CH3)", "formula": "SiC4H9N2I", "face": "ScSi(010)", "about": "Part of a network of reactions for the thermal atomic layer deposition of ScSi on itself. The slab was cut from the crystal at rev-vdW-DF2's lattice (a = 3.975, b = 9.870, c = 3.658 Å), and is 7.6 Å thick, with its lowest 50% of atoms held and Sc and Si outermost. In rev-vdW-DF2 it had the lowest surface energy of 26 endings of 9 low-index faces that aren't polar, each in its smallest cell, at chemical potentials midway between those of the film's equilibria with its two neighbouring solids. In rev-vdW-DF2's tests of this slab with Cl, CO and an adatom, a finer k-mesh than the energies' moved an energy of adsorption by up to 0.01 eV (0.6%), a wider cell (where the site was the same) by 0.007 eV (0.3%), and more held layers by 0.02 eV (1.1%), where the percentages are of those energies' mean size. Its low work function can bring the program's warning of density in the vacuum, but 7.5 Å more vacuum moved the energies of HN(CH₃)₂, CH₃ and Br by at most 0.001 eV (0.1% of their binding).", "method": "Plane-wave PAW DFT. rev-vdW-DF2 made the structures and vibrations, from starts that learned potentials proposed, and r²SCAN+rVV10, optB88-vdW and RPBE are single points on those structures. optB88-vdW is close kin to rev-vdW-DF2, so their agreement shows little, and RPBE has no dispersion, so it binds large fragments too weakly. A star marks what is adsorbed. Each fragment is alone in its cell on a clean face, where a film that grows is crowded and rough. Energies are electronic, with no zero-point energy unless they say so. The slab is Sc32Si32, with its lowest 32 atoms held, in a cell of 1.16 nm² by 25 Å, with a dipole correction. Its k-mesh is 2×2 shifted for structures and 3×3 for energies, which are extrapolated from a Gaussian smearing of 0.2 eV. Each energy had a search for lower electronic states. rev-vdW-DF2's also tested for a magnet, and the other methods have spin only where it found one. Free molecules and solids were relaxed in rev-vdW-DF2 too, in cells and meshes of their own, and each method has one cutoff for them and the slab. Atoms count as bonded within 1.22 times the sum of their covalent radii plus 0.1 Å, and hollows of different stacking aren't told apart. Wavenumbers are with the slab held still, so by the reduced mass the stretch of a bond to one of its atoms is too low, by up to about half where that atom is much the lighter.", "search": "The learned potential PET-MAD relaxed 112 starts, which were made by docking it at random sites. It then tried 96 changes to the lowest. Another learned potential relaxed 144 more starts. DFT relaxed 4 of the proposed structures.", "known_errors": ["Against 9 binding energies of H, O and small molecules on Ru, Rh and Ir, derived from measurements, the mean absolute error was 0.33 eV (29% of the mean size) in rev-vdW-DF2, 0.49 (43%) in r²SCAN+rVV10, 0.33 (29%) in optB88-vdW and 0.29 (25%) in RPBE. In rev-vdW-DF2, all of them were too strong. RPBE's error is mostly that of NH₃ and two alkanes, which it binds too weakly or not at all. In rev-vdW-DF2, 7 differences between them of over 0.2 eV (0.61 on average) were 25% off, and 100% had the right sign. So rev-vdW-DF2 missed our pass mark (0.2 eV and 25%, with differences under 50% off and 85% right in sign). Trends between faces are barely tested. No measured case had a halogen, a precursor or a large ligand, or was on Mo or a compound.", "A random 75 early fragments were searched again, about three times as hard and from another seed. In rev-vdW-DF2 that found a state over 0.1 eV lower (3% of a mean formation energy) in 6 of them, by at most 0.8 eV. The larger ones among them had had about 50 to 65 starts on PET-MAD, where later ones have 112."], "first_starts_that_became_something_else_on_PET-MAD": {"SiN(C(CH3)(NCH3))(CH3)* + I*": 80, "cyclo[C(CH3)(NCH3)N(CH3)Si]* + I*": 12, "[CH3][N]1[Si]2[N]([CH3])[C]12[CH3]* + I*": 5, "Me-amd* + I* + Si*": 5, "others": 1}, "formation_energy_eV": {"reaction": "4 CH4(g) + 2 NH3(g) + SiH4(g) + HI(g) → SiIN(C(CH3)(NCH3))(CH3)* + 9 H2(g)", "rev-vdW-DF2": 0.99, "r²SCAN+rVV10": 1.61, "optB88-vdW": 0.76, "RPBE": 3.8, "range": "3.04 eV, 170% of their mean size (0.85 eV without RPBE)", "signs": "agree"}, "in_rev-vdW-DF2": {"bonded": "N to 1 Sc (×2); C to 2 Sc; Si to 3 Sc and 1 Si; I to 1 Sc", "bonds_to_the_slab_Å": {"N5–Sc(s)": [2.01], "C6–Sc(s)": [2.44, 2.67], "N11–Sc(s)": [2.34], "Si16–Si(s)": [2.43], "Si16–Sc(s)": [2.59, 3.05, 3.29], "I17–Sc(s)": [2.88]}, "own_bonds_Å": {"C1–N5": 1.45, "N5–C6": 1.42, "C6–C7": 1.53, "C6–N11": 1.48, "N11–C12": 1.49, "N11–Si16": 1.79, "Si16–I17": 2.87}, "bader_charge_e": -1.68, "bader_charges_e": {"C1": 0.35, "N5": -1.17, "C6": 0.35, "C7": -0.01, "N11": -1.43, "C12": 0.3, "Si16": 0.57, "I17": -0.55}, "work_function_eV": {"clean": 2.93, "with_it": 3.35}, "d_band_centre_of_the_bonded_atoms_when_clean_eV": 1.38, "largest_move_of_a_slab_atom_Å": 0.32, "wavenumbers_cm-1": "32 40 80 91 95 100 125 154 185 186 200 230 238 266 292 306 358 365 406 482 590 620 763 868 972 990 1029 1062 1071 1088 1136 1150 1178 1322 1386 1392 1414 1416 1430 1434 1440 1449 2823 2860 2898 2913 2920 2957 2979 2986 3001", "poses_and_their_eV_above_it_on_the_structures_mesh": [["N to 1 Sc (×2); C to 2 Sc; Si to 3 Sc and 1 Si; I to 1 Sc", 0.0], ["C to 1 Sc (×2); N to 2 Sc; N to 1 Sc; Si to 2 Sc and 1 Si; I to 2 Sc", 0.26], ["N to 1 Sc; H to 1 Sc; Si to 1 Sc; I to 2 Sc", 1.17]], "structure_Å": "C1 0.00 0.00 3.49; H2 0.84 0.28 4.16; H3 -0.55 -0.83 3.97; H4 -0.68 0.87 3.44; N5 0.45 -0.33 2.15; C6 1.39 -1.39 2.01; C7 0.97 -2.72 2.62; H8 0.95 -2.70 3.73; H9 1.64 -3.56 2.34; H10 -0.05 -2.96 2.27; N11 2.80 -1.08 2.31; C12 3.45 -1.68 3.51; H13 4.50 -1.37 3.53; H14 2.95 -1.34 4.43; H15 3.42 -2.78 3.47; Si16 3.63 0.39 1.70; I17 2.57 2.72 3.00; Sc(s) 0.17 0.21 0.23; Sc(s) 2.88 -2.19 0.25; Si(s) 2.80 0.41 -0.58; Sc(s) 2.57 3.07 0.13; Sc(s) 5.57 0.40 -0.01"}, "doubts": ["Some of these results are doubtful; see the notes after them."], "notes_on_the_results": {"doubts": ["In DFT 1 of its 4 starts didn't stay whole, and the lowest of those became SiN(C(CH3)(NCH3))(CH3)* + I*, so this minimum may be a high and short-lived one, whose energy is no guide to how strongly the face binds it."]}, "run_times": ["a search for a fragment's poses with the learned potential PET-MAD (81 atoms): 911 s on 16 vCPUs (AMD EPYC).", "relaxations with a learned potential, and not DFT (81 atoms): 34 s on one shared H100.", "rev-vdW-DF2 relaxation of a slab, 5 runs (64 to 81 atoms): 66 to 414 s each on 16 vCPUs (AMD EPYC, Intel Xeon).", "rev-vdW-DF2 single point on a slab, with a search for lower electronic states, 3 runs (64 to 81 atoms): 26 to 242 s each on 16 vCPUs (AMD EPYC, Intel Xeon).", "r²SCAN+rVV10 single point on a slab, with a search for lower electronic states, 2 runs (64 to 81 atoms): 99 to 159 s each on 16 vCPUs (AMD EPYC).", "optB88-vdW single point on a slab, with a search for lower electronic states, 2 runs (64 to 81 atoms): 34 to 82 s each on 16 vCPUs (AMD EPYC).", "RPBE single point on a slab, with a search for lower electronic states, 2 runs (64 to 81 atoms): 43 to 48 s each on 16 vCPUs (AMD EPYC, Intel Xeon).", "rev-vdW-DF2 force constants of an adsorbate by finite differences in the DFT code, 3 runs (81 atoms): 447 to 693 s each on 16 vCPUs (AMD EPYC, Intel Xeon)."]}